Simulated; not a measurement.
{"formula": "Hf3ZrS8", "space_group": "R-3m", "property": "point defect", "of": {"defect": "F on S's site", "site": ["S", "18h", 0.1653, 0.8347, 0.0868]}, "method": {"name": "HSE06 supercell at one k-point, with the atoms held where r²SCAN+rVV10 left them after a search in PBEsol, and corrected for its size", "program": "VASP 6.6.1, with our DFT code for the band gap and the permittivities, and pydefect 0.10.1 for the correction"}, "notes": ["Only the nearest neighbours are listed, so longer bonds may be left out.", "A shallow level's depth isn't the hybrid's own, since the model takes its mass and permittivity from the study in r²SCAN.", "The remaining notes are on the crystal's structure and ground state.", "The gap in r²SCAN+rVV10 is typically 20 to 30% too narrow, by our tests."], "caution": "Some of these results are doubtful; see the notes after them.", "values": {"host_band_gap_eV": 1.7, "stable_charges": [1, 0], "transition_levels": [{"charges": "+1/0", "above_valence_band_eV": 1.68, "below_conduction_band_eV": 0.02, "kind": "shallow donor"}]}, "structure": {"cell": {"a": 7.289, "c": 18.011}, "sites": [["Hf", "9d", 0.5, 0, 0.5], ["Zr", "3b", 0, 0, 0.5], ["S", "6c", 0, 0, 0.2463], ["S", "18h", 0.1653, 0.8347, 0.0868]], "relaxed_in": "r²SCAN+rVV10", "starting_structure": "a calculated one from the Alexandria database"}, "ground_state": {"method": "r²SCAN+rVV10", "program": "our DFT code", "energy_above_hull_meV_per_atom": 8, "magnetic_order": "none"}, "notes_on_the_results": {"notes": ["Charges from +1 to −1 were calculated, in a supercell of 48 atoms whose images lie 10.3 Å apart. There, at one mean-value k-point, away from Γ, VASP relaxed nine defect structures with PBEsol, and then, with r²SCAN+rVV10, the best at each charge that the defect held. A relaxation stops, often at its first step in the second functional, once it is predicted to gain under 4 meV more in the first or 8 meV in the second, and that gain is counted. One that runs out of steps may have up to 50 meV left. The size correction (after Kumagai and Oba) uses a static permittivity of 5 to 38 by axis. Of two sites it is on the one that is lowest at a charge of +1, by 0.04 eV in PBEsol. Its other charges were started only there, and on another site its levels may differ.", "VASP then ran HSE06 on two of the defect's structures and on the perfect cell, with the atoms held. Those are the states that were stable in r²SCAN or might become so, and the hybrid hasn't tested any other charge. The valence-band top is the perfect cell's highest level, moved by r²SCAN's step from its k-point to the true top, and the gap of 1.7 eV is HSE06's by our DFT code. These values leave out spin–orbit coupling, which hardly changes the ground state's gap.", "As the Fermi level rises through the gap, the defect's charge goes from +1 to 0. (+1/0) is shallow: no deeper state of its electron was found, and a hydrogen-like model with a calculated band mass of 0.6 free-electron masses binds it by roughly 0.022 eV. No negative state was found to be stable in the gap.", "Counting from the valence-band top, the study from r²SCAN+rVV10's energies, in the same gap, has (+1/0) shallow, about 0.022 eV from the conduction-band bottom by a hydrogen-like model.", "At a charge of +1, it has 2 Hf at 2.29 Å and 1 Zr at 2.41 Å, where S had 2 Hf at 2.54 Å and 1 Zr at 2.56 Å, and lies 0.7 Å off the site.", "In HSE06 some of the charge is in a band at a charge of 0, so that state is left out.", "At a charge of −1 the extra electrons spread widely from each of the search's usual starting structures that settled in PBEsol, whose conduction band lies too low. So three distorted starting structures were relaxed again at a k-point where that band lies 0.27 eV higher. None gave a settled structure with those electrons localised in the gap. A DX centre isn't ruled out.", "These further numbers aren't settled. A state at a charge of 0 isn't counted, since some of the charge is in a band. If it is counted, then by HSE06's own states, at +1 and 0, (+1/0) lies 0.14 eV inside the conduction band. The energy of so spread an electron depends on the cell. At its one k-point, the perfect crystal's lowest empty level lies 0.35 eV above the conduction-band bottom, and the electron gains up to 0.12 eV by exchange with itself."], "on_the_method": {"known_error": "Twenty donors' levels were 0.13 eV from measured ones on average, but the eight deeper than 0.1 eV were 0.3 off and the worst 1.2."}}, "run_times": {"this_property": ["Our DFT code, r²SCAN single point, 2 runs (12 atoms): 9 s (50 k-points) and 12 s (5×5×5 k-mesh) on 4 vCPUs (AMD EPYC).", "Our DFT code, r²SCAN single point with band energies, 2 runs (12 atoms, 50 k-points): 11 s (bands at 11 k-points) and 16 s (bands at 33 k-points) on 4 vCPUs (AMD EPYC).", "Our DFT code, HSE06 single point with band energies (12 atoms, 4×4×4 k-mesh, bands at 1 k-point): 67 s on 16 vCPUs (AMD EPYC).", "Our DFT code, r²SCAN single point with band energies (12 atoms, 4×4×4 k-mesh, bands at 4 k-points): 7 s on 4 vCPUs (AMD EPYC).", "Our DFT code, r²SCAN DFPT Γ-point phonons, permittivity and Born charges with their ground state (12 atoms, 108 k-points, 6×6×6 k-mesh for the density and further k-points of its own for the field's response): 78 s on 16 vCPUs (AMD EPYC).", "pydefect, finite-size charge corrections, 9 runs: 2 to 3 s each on 4 vCPUs (AMD EPYC), summing to 24 s.", "Its runs, timed or not, include those on the perfect crystal, and the semilocal search for the defect's structures."]}}